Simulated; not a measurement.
{"formula": "SrHf15O31", "space_group": "P1", "property": "Bader charges", "method": {"name": "r²SCAN, with Bader's analysis of the density", "program": "our DFT code", "known_error": "In our tests on over 100 crystals, our DFT code's and VASP's mean charges of an element differed by 0.01 e in the median, and by about 0.3 e at most, in perchlorates, where our DFT code's match a calculation with all the electrons."}, "notes": ["Sites are numbered by element in the order of the structure's list, and are given only where an element's atoms differ by 0.05 e or more.", "A Bader charge is not an oxidation state: in a salt it's usually smaller, and in an alloy it also counts how the atoms share the space.", "Our own script averages the atoms' charges, and gives any maximum of the density on a bond between two like atoms of a non-metal or metalloid to those atoms.", "The values leave out spin–orbit coupling.", "The remaining notes are on the crystal's structure and ground state.", "The gap in r²SCAN is typically 20 to 30% too narrow, by our tests."], "structure": {"cell": {"a": 6.851, "b": 7.955, "c": 10.365, "alpha": 90.05, "beta": 90.13, "gamma": 92.01}, "sites": [["Sr", "1a", 0.001, 0.0013, -0.0016], ["Hf", "1a", 0.0034, 0.0113, 0.5029], ["Hf", "1a", 0.0167, 0.443, 0.4629], ["Hf", "1a", 0.0172, 0.4473, 0.9665], ["Hf", "1a", 0.2492, 0.7626, 0.7147], ["Hf", "1a", 0.2622, 0.197, 0.2518], ["Hf", "1a", 0.2687, 0.1976, 0.7559], ["Hf", "1a", 0.2762, 0.758, 0.2232], ["Hf", "1a", 0.4928, 0.5069, 0.5105], ["Hf", "1a", 0.5, 0.5141, 0.0007], ["Hf", "1a", 0.5124, 0.9444, 0.9618], ["Hf", "1a", 0.5205, 0.9523, 0.4665], ["Hf", "1a", 0.7464, 0.2577, 0.2114], ["Hf", "1a", 0.7491, 0.6757, 0.2657], ["Hf", "1a", 0.7551, 0.2618, 0.7155], ["Hf", "1a", 0.7658, 0.6906, 0.7516], ["O", "1a", 0.0386, 0.6345, 0.3113], ["O", "1a", 0.0437, 0.2635, 0.1207], ["O", "1a", 0.0465, 0.6241, 0.8206], ["O", "1a", 0.0511, 0.2423, 0.6054], ["O", "1a", 0.2068, 0.6084, 0.07], ["O", "1a", 0.2145, 0.585, 0.5687], ["O", "1a", 0.2177, 0.9601, 0.3604], ["O", "1a", 0.2497, 0.967, 0.8481], ["O", "1a", 0.2932, 0.3792, 0.3924], ["O", "1a", 0.2964, 0.9766, 0.1198], ["O", "1a", 0.2961, 0.9936, 0.6005], ["O", "1a", 0.2979, 0.3695, 0.9039], ["O", "1a", 0.4514, 0.7003, 0.8575], ["O", "1a", 0.4643, 0.3425, 0.1496], ["O", "1a", 0.4675, 0.335, 0.6486], ["O", "1a", 0.4764, 0.712, 0.363], ["O", "1a", 0.5429, 0.1312, 0.3309], ["O", "1a", 0.5431, 0.7386, 0.6131], ["O", "1a", 0.5504, 0.736, 0.1199], ["O", "1a", 0.5591, 0.1332, 0.8294], ["O", "1a", 0.6946, 0.0745, 0.088], ["O", "1a", 0.7172, 0.463, 0.3674], ["O", "1a", 0.7211, 0.0821, 0.5746], ["O", "1a", 0.7218, 0.4656, 0.8645], ["O", "1a", 0.7632, 0.8519, 0.8936], ["O", "1a", 0.7919, 0.4977, 0.1078], ["O", "1a", 0.795, 0.4867, 0.6045], ["O", "1a", 0.7995, 0.8773, 0.3844], ["O", "1a", 0.9664, 0.8358, 0.6448], ["O", "1a", 0.968, 0.2137, 0.357], ["O", "1a", 0.9809, 0.2311, 0.8448]], "relaxed_in": "r²SCAN", "starting_structure": "a calculated one from the Open Quantum Materials Database"}, "values": {"mean_charges_e": {"Sr": 1.58, "Hf": 2.72, "O": -1.37}, "charges_of_unlike_sites_e": {"Hf1": 2.73, "Hf2": 2.73, "Hf3": 2.74, "Hf4": 2.73, "Hf5": 2.73, "Hf6": 2.73, "Hf7": 2.67, "Hf8": 2.72, "Hf9": 2.73, "Hf10": 2.72, "Hf11": 2.72, "Hf12": 2.71, "Hf13": 2.66, "Hf14": 2.73, "Hf15": 2.72, "O1": -1.37, "O2": -1.39, "O3": -1.35, "O4": -1.38, "O5": -1.36, "O6": -1.35, "O7": -1.39, "O8": -1.38, "O9": -1.34, "O10": -1.39, "O11": -1.39, "O12": -1.34, "O13": -1.38, "O14": -1.35, "O15": -1.34, "O16": -1.37, "O17": -1.34, "O18": -1.4, "O19": -1.39, "O20": -1.34, "O21": -1.34, "O22": -1.36, "O23": -1.34, "O24": -1.39, "O25": -1.34, "O26": -1.39, "O27": -1.4, "O28": -1.36, "O29": -1.35, "O30": -1.39, "O31": -1.37}, "mean_basin_volumes_Å3": {"Sr": 15.9, "Hf": 10.1, "O": 12.8}}, "ground_state": {"method": "r²SCAN", "program": "our DFT code", "energy_above_hull_meV_per_atom": 69, "magnetic_order": "none"}, "run_times": {"this_property": ["Our DFT code, r²SCAN single point with Bader charges (47 atoms, 72 k-points): 1.8 min on 16 vCPUs (AMD EPYC)."]}}